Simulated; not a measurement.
{"formula": "TeS", "space_group": "P1", "property": "shifts of the vibrations at Γ with pressure", "method": {"name": "harmonic modes at Γ, from force constants by displacements in r²SCAN+rVV10, in cells with 2% less and more volume, with the shape and atoms relaxed", "program": "The DFT code, with our own scripts for the modes and their slopes", "known_error": "In our tests on 14 insulators without moments, half of 62 measured slopes, all under 10 cm⁻¹ per GPa, were met within 0.4, and nine in ten within 1.1."}, "notes": ["A Grüneisen parameter is −d ln ν/d ln V, and a slope is that times the frequency over the bulk modulus, both at zero pressure and 0 K.", "In our tests, two codes' Grüneisen parameters differed by up to 0.15 for lines above 170 cm⁻¹, and mostly by up to 0.4 for those from 90 to 150, and none under 90 was compared. For a line near 90 cm⁻¹ that pressure softens fast, they were −5.9 and −4.4.", "Polar modes are taken at their transverse frequencies.", "The cell's angles change too, so the axes' changes needn't add up to the volume's.", "The values leave out spin–orbit coupling.", "The remaining notes are on the crystal's structure and ground state.", "Without spin–orbit coupling, a narrow gap in r²SCAN+rVV10 of a compound of Sb, Te, Hg or Tl can be too wide as well as too narrow.", "With spin–orbit coupling a gap in r²SCAN+rVV10 is usually too narrow, so it needn't be nearer the real one than the gap without."], "values": {"highest_mode_slope_cm-1_per_GPa": -5.7, "highest_mode_gruneisen_parameter": -0.22, "least_gruneisen_parameter_of_modes_from_50_cm-1": -0.38, "modes": [{"frequency_cm-1": 50, "symmetry": "A", "allowed_in": "Raman and infrared", "gruneisen_parameter": -0.1, "slope_cm-1_per_GPa": -0.3, "kinetic_energy_and_motion": "Te 90%; bends Te₃S₃ groups"}, {"frequency_cm-1": 56, "symmetry": "A", "allowed_in": "Raman and infrared", "gruneisen_parameter": 1.6, "slope_cm-1_per_GPa": 5.7, "kinetic_energy_and_motion": "Te 87%; bends Te₃S₃ groups"}, {"frequency_cm-1": 74, "symmetry": "A", "allowed_in": "Raman and infrared", "gruneisen_parameter": 1.5, "slope_cm-1_per_GPa": 6.7, "kinetic_energy_and_motion": "Te 70%, S 30%; turns Te₃S₃ groups"}, {"frequency_cm-1": 97, "symmetry": "A", "allowed_in": "Raman and infrared", "gruneisen_parameter": 1.3, "slope_cm-1_per_GPa": 7.8, "kinetic_energy_and_motion": "Te 86%; turns Te₃S₃ groups"}, {"frequency_cm-1": 110, "symmetry": "A", "allowed_in": "Raman and infrared", "gruneisen_parameter": 0.5, "slope_cm-1_per_GPa": 3.6, "kinetic_energy_and_motion": "Te 89%; bends Te₃S₃ groups"}, {"frequency_cm-1": 121, "symmetry": "A", "allowed_in": "Raman and infrared", "gruneisen_parameter": 1.1, "slope_cm-1_per_GPa": 8.3, "kinetic_energy_and_motion": "S 53%, Te 47%"}, {"frequency_cm-1": 150, "symmetry": "A", "allowed_in": "Raman and infrared", "gruneisen_parameter": 0.3, "slope_cm-1_per_GPa": 3.0, "kinetic_energy_and_motion": "Te 64%, S 36%; bends Te₃S₃ groups"}, {"frequency_cm-1": 159, "symmetry": "A", "allowed_in": "Raman and infrared", "gruneisen_parameter": 0.2, "slope_cm-1_per_GPa": 2.2, "kinetic_energy_and_motion": "S 72%, Te 28%; bends Te₃S₃ groups"}, {"frequency_cm-1": 168, "symmetry": "A", "allowed_in": "Raman and infrared", "gruneisen_parameter": 0.7, "slope_cm-1_per_GPa": 6.7, "kinetic_energy_and_motion": "S 72%, Te 28%; bends Te₃S₃ groups"}, {"frequency_cm-1": 193, "symmetry": "A", "allowed_in": "Raman and infrared", "gruneisen_parameter": 0.5, "slope_cm-1_per_GPa": 5.9, "kinetic_energy_and_motion": "S 78%, Te 22%; bends Te₃S₃ groups"}, {"frequency_cm-1": 255, "symmetry": "A", "allowed_in": "Raman and infrared", "gruneisen_parameter": -0.38, "slope_cm-1_per_GPa": -5.9, "kinetic_energy_and_motion": "S 88%; stretches Te–S"}, {"frequency_cm-1": 260, "symmetry": "A", "allowed_in": "Raman and infrared", "gruneisen_parameter": -0.28, "slope_cm-1_per_GPa": -4.5, "kinetic_energy_and_motion": "S 85%, Te 15%; stretches Te–S"}, {"frequency_cm-1": 275, "symmetry": "A", "allowed_in": "Raman and infrared", "gruneisen_parameter": -0.18, "slope_cm-1_per_GPa": -3.0, "kinetic_energy_and_motion": "S 84%, Te 16%; stretches Te–S"}, {"frequency_cm-1": 299, "symmetry": "A", "allowed_in": "Raman and infrared", "gruneisen_parameter": -0.2, "slope_cm-1_per_GPa": -3.6, "kinetic_energy_and_motion": "S 93%; stretches Te–S symmetrically"}, {"frequency_cm-1": 421, "symmetry": "A", "allowed_in": "Raman and infrared", "gruneisen_parameter": -0.22, "slope_cm-1_per_GPa": -5.7, "kinetic_energy_and_motion": "S 100%; stretches S–S"}], "bulk_modulus_GPa": 16, "percent_change_of_axes_for_1_percent_of_volume": {"a": 0.44, "b": 0.54, "c": -0.07}}, "structure": {"cell": {"a": 4.274, "b": 4.384, "c": 10.332, "alpha": 89.4, "beta": 89.12, "gamma": 62.41}, "sites": [["Te", "1a", 0, 0, 0], ["Te", "1a", 0.0013, 1.0016, 0.524], ["Te", "1a", 0.7335, 0.7283, 0.3352], ["S", "1a", 0.5356, 0.1928, 0.1678], ["S", "1a", 0.5262, 0.2045, 0.6948], ["S", "1a", 0.725, 0.8136, 0.8319]], "relaxed_in": "r²SCAN+rVV10", "starting_structure": "a guess, made by putting other elements into another crystal's structure, and relaxing or resizing it with learned potentials"}, "ground_state": {"method": "r²SCAN+rVV10", "program": "dft", "energy_above_hull_meV_per_atom": 38, "magnetic_order": "none"}, "notes_on_the_results": {"notes": ["A separate calculation of its harmonic spectrum, by frozen waves, found no imaginary mode at its own wavevectors."]}, "run_times": {"this_property": ["r²SCAN+rVV10 relaxation in a fixed cell, 9 runs (6 atoms, 252 k-points): from 9 s (1 step) to 34 s (6 steps) on 16 vCPUs (AMD EPYC), summing to 3.5 min.", "r²SCAN+rVV10 finite-difference Γ-point phonons with their ground state, 4 runs (6 atoms): from 65 s (140 k-points) to 12 min (528 k-points) on 16 vCPUs, summing to 20 min.", "Together these used 6.1 vCPU-hours."]}}